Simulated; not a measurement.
{"formula": "CrFeRuAl", "space_group": "Imm2", "property": "altermagnetism and spin splitting", "method": {"name": "r²SCAN", "program": "dft", "known_error": "Its classing of a given order agreed with a second analysis for all 137 antiferromagnets in our tests, so it is as sure as the calculated order and structure."}, "notes": ["In the calculated order, spins are opposed in all of the Cr–Fe pairs at 2.50 Å and in none at 2.62 Å. The real crystal's pattern can be another.", "The remaining notes are on the crystal's structure and ground state.", "r²SCAN puts the magnetic metals Cr, Fe and Co too low in energy beside many of their compounds, so one that has been made can seem unstable, most of all where that element is among its competing phases.", "r²SCAN can give a metal moments that are too large, or that the real one lacks, and can choose the wrong order."], "values": {"is_altermagnet": false, "largest_spin_moment_within_a_sphere_μB": 2.4}, "structure": {"cell": {"a": 3.977, "b": 4.079, "c": 6.311}, "sites": [["Cr", "2a", 0, 0, 0], ["Fe", "2b", 0, 0.5, 0.2598], ["Ru", "2b", 0, 0.5, 0.7506], ["Al", "2a", 0, 0, 0.5045]], "relaxed_in": "r²SCAN", "starting_structure": "a calculated one from the Open Quantum Materials Database"}, "ground_state": {"method": "r²SCAN", "program": "dft", "energy_above_hull_meV_per_atom": 224, "magnetic_order": "antiferromagnetic"}, "notes_on_the_results": {"notes": ["It isn't an altermagnet, since a translation takes one spin's atoms to the other's, which makes the two spins' bands the same at every k-point. None of the orders that were searched is one.", "The remaining notes are on the crystal's structure and ground state.", "The crystal's relaxation began in space group F-43m with 4 atoms in the primitive cell, and didn't keep that symmetry."]}}